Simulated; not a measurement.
{"formula": "Mn3SiC", "space_group": "Cmcm", "property": "optical response and colour of a metal", "method": {"name": "r²SCAN", "program": "dft", "known_error": "In our tests on 21 metals, its reflectance near 633 nm missed the measured one by 4 percentage points in the median, but by 19 to 28 in copper, TiN and AuAl₂, and in an earlier test by 38 in VN."}, "notes": ["The spectrum is that of independent particles, without local fields or spin–orbit coupling. The free electrons' damping isn't calculated, but taken as 0.1 eV. The transitions between bands are smeared by 0.1 eV, and their lifetimes, which would smooth peaks and dips, are left out.", "A reflectance is a flat surface's at normal incidence, and the colour is that of its mirror reflection in daylight. They and ε are means over polarisations. The film is free-standing and has that mean ε, and the sunlight is AM1.5G. The sphere is far smaller than the wavelength, and a value for a range is a mean over photon energy.", "These are the figures of the magnetic order that is given, and can change much with that order. The plasma energy and colour can be far off if the moments are false.", "The lowest plasmon is taken as the first energy at which ε₁ rises through zero with an ε₂ under 2, or under 5 if that zero is sharp. The strongest peak of energy loss can lie far higher. Over 8 eV ε₁ often grazes zero, so the plasmon can be many eV wide, and another zero could have counted. Its energy hasn't been tested against measurement.", "The remaining notes are on the crystal's structure and ground state.", "r²SCAN can give a metal moments that are too large, or that the real one lacks, and can choose the wrong order."], "structure": {"cell": {"a": 2.898, "b": 9.942, "c": 7.57}, "sites": [["Mn", "4c", 0, 0.0494, 0.25], ["Mn", "8f", 0, 0.3656, 0.0403], ["Si", "4c", 0, 0.7473, 0.25], ["C", "4a", 0, 0, 0]], "relaxed_in": "r²SCAN", "starting_structure": "a calculated one, made by putting other elements into a structure from the Materials Project or the Crystallography Open Database and relaxing it with the learned potential PET-OMat"}, "values": {"unscreened_plasma_energy_of_free_electrons_eV": 3.27, "least_unscreened_plasma_energy_over_polarisations_eV": 2.4, "polarisation_of_plasmon_and_onset": "along a", "lowest_plasmon_eV": 21.95, "interband_onset_eV": null, "reflectance_percent": {"450 nm": 50, "550 nm": 50, "633 nm": 51, "650 nm": 51}, "permittivity_at_633_nm": {"ε1": 3.0, "ε2": 19}, "interband_ε2": {"0.5 eV": 44, "0.75 eV": 37, "1 eV": 30, "1.25 eV": 27, "1.5 eV": 27, "2 eV": 19, "3 eV": 12, "5 eV": 10}, "colour_CIELAB": {"L*": 76, "a*": -1, "b*": 1, "C*": 1}, "sunlight_absorbed_by_an_opaque_piece_percent": 46, "daylight_through_a_10_nm_film_percent": 24, "width_of_hyperbolic_range_eV": 0.0, "absorption_of_a_small_sphere_in_water_um2_per_um3": {"400 to 700 nm": 15, "700 to 1350 nm": 5.0}, "mean_interband_ε2_from_800_to_2500_nm": 32}, "ground_state": {"method": "r²SCAN", "program": "dft", "energy_above_hull_meV_per_atom": 0, "magnetic_order": "ferromagnetic"}, "notes_on_the_results": {"notes": ["The free electrons' plasma energy is 3.27 eV (3.8 along a, 3.4 along b and 2.4 along c). The plasmon is given for light polarised along a, where the crystal conducts best. That polarisation's ε₁ first rises through zero at 1.27 eV, but with an ε₂ of 24 that is too damped to count as a plasmon. The lowest zero that is sharp, or has little loss, is the plasmon at 21.95 eV.", "For light polarised along a, the ε₂ of the transitions between bands is already over 1 at 0.3 eV, the lowest energy that is looked at, so no onset is given. A clear window, in which it stays under 1 just above the plasmon, is looked for only where the plasmon lies under 5 eV.", "At 633 nm, depending on the polarisation, it reflects 50% along a, 50% along b and 53% along c, a contrast of 3 points.", "The absorption of a small sphere of it in water has no strong, clear peak between 0.5 and 5 eV, but rises to 42 μm² per μm³ by 5 eV. The sphere's plasmon needs ε₁ near −3.5 and a small ε₂.", "From 0.37 eV to 1.26 eV, ε₁ is negative for one polarisation and positive for another, and that is the widest of several such stretches. But to count as hyperbolic it has to be larger in size than ε₂ in both, and no such range is 0.05 eV wide. Within that stretch it comes nearest at 0.55 eV, where ε is −15 + 51i along a, −7.5 + 52i along b and 12 + 44i along c."]}, "run_times": {"this_property": ["r²SCAN single point with independent-particle optics (10 atoms, 864 k-points, 129 bands, k·p interpolation between the k-points, spin-polarised): 2.4 min on 16 vCPUs (Intel Xeon)."]}}